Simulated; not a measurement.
{"series": "Guests making the same hops into vacancies of amorphous Ru₅₀Ta₅₀, in which only the guest changes", "guest": "Ta", "host": "amorphous Ru₅₀Ta₅₀", "what": "One Ta atom on a site of Ru or Ta, hopping into a vacancy of that site's element beside it. A real glass needn't diffuse by vacancies, which can close up, above all when it's warm.", "method": "Plane-wave PAW DFT in our DFT code, in neutral cells at the host's own lattice, with a Gaussian smearing of 0.1 eV and no vibrational terms. r²SCAN relaxed the atoms to about 0.025 eV/Å, and ran climbing-image elastic bands to 0.06, at the one k-point (¼, ¼, ¼) and without the program's default test that a top has only one unstable direction. Its energies are single points with a search for lower electronic states, on a shifted 2×2×2 mesh, with a smooth cutoff centred on 510 eV, and are extrapolated to no smearing. PBEsol and RPBE have the same structures, scaled to the host's volume in that functional, with no relaxation or search of their own, so a very low barrier can come out negative. They start from r²SCAN's state, or for a foreign guest from V to Ni afresh, with a moment on it.", "search": "The learned potential PET-MAD-S 1.6 tried 24 random vacancies, each with up to three of its nearest like atoms. 15 stayed open at both ends of a hop with a barrier, and each took its easiest such hop. r²SCAN ran 12 of them for the host's own atom, and these are among those that it confirmed. So they aren't a fair sample of all its sites, and probably favour that atom over a guest. A guest starts from that atom's band. The potential also relaxed three bowed paths for it, and r²SCAN ran the lowest that went another way, if that was about as low. Other neighbours' hops, and the vacancy's way back round the guest, weren't tried.", "definitions": "The substitution energy is that of exchanging a host atom for the guest, with both elements as reservoirs. It and the binding count from any lower state to which the host relaxed once its atom was put back (host_settled_by_eV). A vacancy's formation energy is against its own element too. The binding is positive where the guest makes the vacancy cheaper to form. The barrier is the path's top over its start. The activation over the host's own atom is the guest's barrier, less that atom's on the same hop and less the binding. An element's reference is its crystal, relaxed in each functional: body-centred cubic Ta; hexagonal close-packed Ru. A rate is (kT/h) exp(−barrier/kT), with that prefactor assumed, for a guest that is already at the start. It ignores the hop back, and so is no rate of diffusion. Neighbours lie within 0.45 Å of the sum of the two covalent radii. Charges and volumes are Bader's, and are null where the program warned of unstable basins at or beside the guest, and for Be, whose charges proved erratic. Moments are Hirshfeld's, and in a host that is otherwise no magnet a small one on the cell alone may be an artefact. atoms_near lists those within 3.6 Å of the guest, by their x, y and z from it in Å. band is at the one k-point, and gives each image's distance of the guest from its start in Å, and its energy in eV. Of the other bands, an unfinished one was usually stopped as too high, so its top is no saddle, and one to no well ends under 0.05 eV below its top. band's_warnings are the program's own codes. estimated_change_at_a_relaxed_volume_eV comes from the pressures and the bulk modulus, and isn't included in any value.", "lab_check": "This missed its check. In 14 cases in glasses of metals alone, changes between guests in the main method's mean activation over the host's own atom were set against those in measured activation energies of diffusion (Hahn et al., 1987; Dörner and Mehrer, 1991; Sharma et al., 1994; Faupel et al., 2003). They were off by a mean of 0.28 eV, or 99% of their measured size, and 3 of the 6 over 0.3 eV had the right sign. No barrier, binding, substitution energy or vacancy's energy was checked by itself.", "known_errors": "Sites differ, and one guest's barriers in one host scatter by a median 60% of their mean. A missed path leaves a barrier too high. Twice as many bowed paths from another seed moved 48 barriers by a mean of 0.000 eV (0.0% of their mean size). Going from the one k-point to the mesh moved 1309 barriers of voids and vacancies by a mean of 0.05 eV (5% of their mean size), and a 3×3×3 mesh then moved 16 voids' barriers by a mean of 0.02 eV (1% of their mean size). VASP's r²SCAN, on the same structures, differed from 23 barriers by a mean of 0.005 eV (0.5% of their mean size). The test of a top's order left 13 voids' barriers unchanged, 12 of them in metallic glasses. Three more, in trial cells of nitrides, gave no comparison, as the repeat found a lower start. No larger cell was tried.", "the_host": {"cells": "3 periodic cells with no surface, chosen from four or five for a low energy and no strong Bragg peak, though so small a cell can be partly ordered or demixed. Learned potentials quenched them from the melt (NEP89, under 1 GPa, at about 9 K/ps; PET-MAD-S 1.6 at about 60 and 70 K/ps). The learned PET-MAD-S 1.6 annealed each briefly and kept whichever of 550 or more local disturbances, swaps of unlike atoms among them, lowered it, and r²SCAN relaxed it to about zero stress. Such a glass can still settle further, and a deposited film can be more porous, less pure or crystalline.", "atoms_in_a_cell": {"Ru": 50, "Ta": 50}, "in_r²SCAN_without_spin": {"density_g_cm3": 14.5, "one_cell's_rough_bulk_modulus_GPa": 250, "states_at_the_Fermi_level_per_eV_and_atom": 0.72, "mean_Bader_charges_e": {"Ru": -1.0, "Ta": 1.0}}}, "over_the_hops": {"on_Ru_sites": {"substitution_energy_eV": {"count": 2, "mean": {"r²SCAN": 0.47, "PBEsol": 0.48, "RPBE": 0.43}, "r²SCAN's_range": [0.45, 0.49], "r²SCAN's_standard_error": 0.02, "methods'_agreement_beyond_0.05_eV": {"on_each_member's_sign": {"agree": 2, "disagree": 0}, "on_each_pair's_order": {"agree": 0, "disagree": 0, "too_close_to_tell": 1}}}, "binding_to_the_vacancy_eV": {"count": 1, "mean": {"r²SCAN": -0.09, "PBEsol": -0.02, "RPBE": -0.06}, "methods'_agreement_beyond_0.05_eV": {"on_each_member's_sign": {"agree": 0, "disagree": 0, "too_close_to_tell": 1}}}, "barrier_eV": {"count": 2, "mean": {"r²SCAN": 0.45, "PBEsol": 0.38, "RPBE": 0.39}, "r²SCAN's_range": [0.12, 0.78], "r²SCAN's_standard_error": 0.33, "methods'_agreement_beyond_0.05_eV": {"on_each_member's_sign": {"agree": 2, "disagree": 0}, "on_each_pair's_order": {"agree": 1, "disagree": 0}}}, "activation_over_the_host's_own_atom_eV": {"count": 1, "mean": {"r²SCAN": -0.32, "PBEsol": -0.4, "RPBE": -0.27}, "methods'_agreement_beyond_0.05_eV": {"on_each_member's_sign": {"agree": 1, "disagree": 0}}}}, "on_Ta_sites": {"barrier_eV": {"count": 2, "mean": {"r²SCAN": 0.83, "PBEsol": 0.74, "RPBE": 0.78}, "r²SCAN's_range": [0.49, 1.18], "r²SCAN's_standard_error": 0.35, "methods'_agreement_beyond_0.05_eV": {"on_each_member's_sign": {"agree": 2, "disagree": 0}, "on_each_pair's_order": {"agree": 1, "disagree": 0}}}}}, "hops": [{"hop": 1, "cell": 1, "between_sites_of": "Ru", "no_binding": "The guest's places with and without the vacancy are 1.2 Å apart, so the difference between two sites might count as binding.", "barrier_eV": {"r²SCAN": 0.12, "PBEsol": 0.09, "RPBE": 0.07}, "end_over_start_eV": {"r²SCAN": -0.68, "PBEsol": -0.73, "RPBE": -0.73}, "substitution_energy_eV": {"r²SCAN": 0.49, "PBEsol": 0.52, "RPBE": 0.46}, "barrier_of_the_host's_own_atom_eV": {"r²SCAN": 0.21, "PBEsol": 0.24, "RPBE": 0.19}, "vacancy's_formation_energy_with_no_guest_eV": {"r²SCAN": 2.15, "PBEsol": 2.3, "RPBE": 2.03}, "log10_of_the_hop's_rate_per_s": {"100 °C": {"r²SCAN": 11.3, "PBEsol": 11.6, "RPBE": 12.0, "spread": 0.7}, "400 °C": {"r²SCAN": 12.3, "PBEsol": 12.4, "RPBE": 12.6, "spread": 0.3}}, "in_r²SCAN": {"with_no_vacancy": {"distance_from_the_site_Å": 0.1, "neighbours": {"Ru": {"count": 7, "shortest_Å": 2.54, "mean_Å": 2.86}, "Ta": {"count": 6, "shortest_Å": 2.77, "mean_Å": 2.91}}, "charge_e": 0.81, "volume_Å³": 14.2, "moment_μB": 0.0}, "at_the_start": {"neighbours": {"Ru": {"count": 6, "shortest_Å": 2.41, "mean_Å": 3.16}, "Ta": {"count": 8, "shortest_Å": 2.64, "mean_Å": 3.03}}, "charge_e": 0.39, "volume_Å³": 17.7, "moment_μB": 0.0, "atoms_near": "Ru -1.51 -1.82 -0.44; Ta 0.83 1.97 1.54; Ta 0.63 -1.38 -2.34; Ta 2.31 1.07 -1.21; Ta -2.16 0.38 1.83; Ru 2.70 -1.54 -0.39; Ru -0.63 -2.30 2.09; Ta -0.10 1.53 -2.81; Ta 2.00 -1.00 2.30; Ru 0.62 3.01 -0.99; Ta 0.67 -3.28 0.18; Ta -2.36 -0.08 -2.43; Ru -0.03 0.06 3.50; Ru -1.39 3.11 0.85"}, "at_the_top": {"neighbours": {"Ru": {"count": 5, "shortest_Å": 2.4, "mean_Å": 3.13}, "Ta": {"count": 8, "shortest_Å": 2.69, "mean_Å": 3.07}}, "charge_e": 0.36, "volume_Å³": 18.1, "moment_μB": 0.0, "atoms_near": "Ru -1.11 -2.12 -0.20; Ta 1.22 1.61 1.77; Ta 0.96 -1.65 -2.09; Ta -1.86 0.08 2.16; Ta 2.63 0.76 -0.94; Ta 0.24 1.29 -2.60; Ru 0.97 2.75 -0.75; Ta -2.02 -0.35 -2.24; Ru -0.99 2.83 1.17; Ru 3.01 -1.78 -0.13; Ru -0.31 -2.57 2.36"}, "moving_most_across_the_top": "the guest", "at_the_end": {"neighbours": {"Ru": {"count": 6, "shortest_Å": 2.56, "mean_Å": 2.79}, "Ta": {"count": 7, "shortest_Å": 2.72, "mean_Å": 3.12}}, "charge_e": 0.66, "volume_Å³": 15.8, "moment_μB": 0.0}, "jump_Å": 1.91, "neighbours_left_behind": 5, "other_atoms_that_moved_over_1_Å": [], "band": [[0.0, 0.0], [0.5, 0.12], [0.9, -0.1], [1.2, -0.36], [1.5, -0.5], [1.8, -0.58], [1.9, -0.62]], "moved_with_spin": false, "rise_in_the_cell's_pressure_from_start_to_top_GPa": 0.02, "estimated_change_at_a_relaxed_volume_eV": {"barrier": 0.0}}}, {"hop": 2, "cell": 1, "between_sites_of": "Ta", "barrier_eV": {"r²SCAN": 0.49, "PBEsol": 0.47, "RPBE": 0.48}, "end_over_start_eV": {"r²SCAN": -0.76, "PBEsol": -0.72, "RPBE": -0.67}, "vacancy's_formation_energy_with_no_guest_eV": {"r²SCAN": 2.5, "PBEsol": 2.61, "RPBE": 2.3}, "log10_of_the_hop's_rate_per_s": {"100 °C": {"r²SCAN": 6.3, "PBEsol": 6.6, "RPBE": 6.4, "spread": 0.3}, "400 °C": {"r²SCAN": 9.5, "PBEsol": 9.7, "RPBE": 9.5, "spread": 0.2}}, "in_r²SCAN": {"at_the_start": {"neighbours": {"Ru": {"count": 8, "shortest_Å": 2.76, "mean_Å": 3.0}, "Ta": {"count": 6, "shortest_Å": 2.62, "mean_Å": 3.0}}, "charge_e": 0.84, "volume_Å³": 15.5, "moment_μB": 0.0, "atoms_near": "Ta -1.47 0.65 2.07; Ta 1.52 -0.55 -2.17; Ru 2.13 1.75 0.08; Ru -1.93 1.92 -0.46; Ru 1.25 -2.48 -0.28; Ru -2.78 -0.63 0.01; Ru 0.26 -1.47 2.51; Ta -1.22 -2.69 0.84; Ta 0.20 2.19 -2.17; Ru -1.10 -2.19 -1.93; Ta 0.14 3.17 0.44; Ta -1.78 0.09 -2.75; Ru 3.27 -0.45 -0.29; Ru 0.71 2.02 2.72"}, "at_the_top": {"neighbours": {"Ru": {"count": 6, "shortest_Å": 2.44, "mean_Å": 2.78}, "Ta": {"count": 7, "shortest_Å": 2.86, "mean_Å": 3.38}}, "charge_e": 1.05, "volume_Å³": 16.6, "moment_μB": 0.0, "atoms_near": "Ru -0.82 -1.77 1.48; Ru 1.03 2.09 -1.22; Ru 2.15 -0.28 -1.53; Ru -0.41 2.19 1.53; Ru 0.04 -2.39 -1.43; Ta -2.68 0.70 0.70; Ta 0.06 -0.47 -3.21; Ta 2.29 -2.39 0.10; Ta -1.00 0.35 3.29; Ru 3.23 1.16 0.56; Ta -1.08 3.25 -0.70; Ta -2.37 -2.62 -0.44"}, "moving_most_across_the_top": "the guest", "at_the_end": {"neighbours": {"Ru": {"count": 9, "shortest_Å": 2.5, "mean_Å": 2.94}, "Ta": {"count": 5, "shortest_Å": 2.9, "mean_Å": 3.18}}, "charge_e": 1.1, "volume_Å³": 15.2, "moment_μB": 0.0}, "jump_Å": 2.91, "neighbours_left_behind": 8, "other_atoms_that_moved_over_1_Å": [], "band": [[0.0, 0.0], [0.1, 0.01], [0.1, -0.03], [0.5, 0.06], [1.0, 0.22], [1.4, 0.41], [1.7, 0.5], [2.2, 0.21], [2.6, -0.43], [2.9, -0.67]], "band's_warnings": ["neb_end_point"], "moved_with_spin": false, "rise_in_the_cell's_pressure_from_start_to_top_GPa": 0.06, "estimated_change_at_a_relaxed_volume_eV": {"barrier": 0.0}}}, {"hop": 3, "cell": 2, "between_sites_of": "Ru", "barrier_eV": {"r²SCAN": 0.78, "PBEsol": 0.66, "RPBE": 0.71}, "end_over_start_eV": {"r²SCAN": -0.02, "PBEsol": -0.02, "RPBE": -0.01}, "substitution_energy_eV": {"r²SCAN": 0.45, "PBEsol": 0.45, "RPBE": 0.41}, "binding_to_the_vacancy_eV": {"r²SCAN": -0.09, "PBEsol": -0.02, "RPBE": -0.06}, "activation_over_the_host's_own_atom_eV": {"r²SCAN": -0.32, "PBEsol": -0.4, "RPBE": -0.27}, "barrier_of_the_host's_own_atom_eV": {"r²SCAN": 1.19, "PBEsol": 1.08, "RPBE": 1.04}, "vacancy's_formation_energy_with_no_guest_eV": {"r²SCAN": 2.29, "PBEsol": 2.21, "RPBE": 2.06}, "log10_of_the_hop's_rate_per_s": {"100 °C": {"r²SCAN": 2.3, "PBEsol": 4.0, "RPBE": 3.3, "spread": 1.7}, "400 °C": {"r²SCAN": 7.3, "PBEsol": 8.2, "RPBE": 7.8, "spread": 0.9}}, "in_r²SCAN": {"with_no_vacancy": {"distance_from_the_site_Å": 0.2, "neighbours": {"Ru": {"count": 5, "shortest_Å": 2.51, "mean_Å": 2.75}, "Ta": {"count": 8, "shortest_Å": 2.76, "mean_Å": 3.04}}, "charge_e": 0.66, "volume_Å³": 15.2, "moment_μB": 0.0}, "at_the_start": {"neighbours": {"Ru": {"count": 4, "shortest_Å": 2.57, "mean_Å": 2.73}, "Ta": {"count": 8, "shortest_Å": 2.79, "mean_Å": 3.04}}, "volume_Å³": 16.6, "moment_μB": 0.0, "atoms_near": "Ru -0.11 0.20 2.56; Ru 1.73 -1.66 1.22; Ru -0.75 -0.84 -2.48; Ta 2.44 1.19 0.64; Ta -2.61 -0.91 -0.62; Ta 0.12 2.88 -0.43; Ru -1.95 1.53 -1.55; Ta 0.49 -2.72 -1.04; Ta -2.17 1.72 1.06; Ta -0.98 -2.44 1.54; Ta 0.90 1.24 -2.75"}, "at_the_top": {"neighbours": {"Ru": {"count": 5, "shortest_Å": 2.52, "mean_Å": 2.97}, "Ta": {"count": 9, "shortest_Å": 2.68, "mean_Å": 3.25}}, "charge_e": 0.67, "volume_Å³": 17.3, "moment_μB": 0.0, "atoms_near": "Ru 0.48 -1.38 2.06; Ta 1.22 1.63 1.75; Ru -2.13 -0.51 -1.69; Ta -0.81 -2.66 -0.35; Ta -0.54 1.68 -2.21; Ru -1.36 0.63 2.57; Ta 2.05 -2.27 -0.43; Ru 1.45 2.63 -0.74; Ta -1.14 3.01 0.44; Ta 3.37 0.40 -0.73; Ru -0.19 -2.07 -2.81; Ta 2.92 -0.71 1.92"}, "moving_most_across_the_top": "the guest", "at_the_end": {"neighbours": {"Ru": {"count": 5, "shortest_Å": 2.69, "mean_Å": 2.88}, "Ta": {"count": 8, "shortest_Å": 2.85, "mean_Å": 3.08}}, "charge_e": 0.72, "volume_Å³": 16.6, "moment_μB": 0.0}, "jump_Å": 2.77, "neighbours_left_behind": 7, "other_atoms_that_moved_over_1_Å": [], "band": [[0.0, 0.0], [0.2, 0.08], [0.5, 0.16], [0.8, 0.19], [1.2, 0.38], [1.6], [2.0, 0.42], [2.3, 0.22], [2.5, 0.03], [2.7, -0.1], [2.8, -0.15]], "moved_with_spin": false, "rise_in_the_cell's_pressure_from_start_to_top_GPa": -0.41, "estimated_change_at_a_relaxed_volume_eV": {"barrier": 0.0}}}, {"hop": 4, "cell": 3, "between_sites_of": "Ta", "barrier_eV": {"r²SCAN": 1.18, "PBEsol": 1.02, "RPBE": 1.07}, "end_over_start_eV": {"r²SCAN": -0.5, "PBEsol": -0.69, "RPBE": -0.46}, "vacancy's_formation_energy_with_no_guest_eV": {"r²SCAN": 3.33, "PBEsol": 3.53, "RPBE": 3.11}, "log10_of_the_hop's_rate_per_s": {"100 °C": {"r²SCAN": -3.0, "PBEsol": -0.8, "RPBE": -1.6, "spread": 2.2}, "400 °C": {"r²SCAN": 4.3, "PBEsol": 5.5, "RPBE": 5.1, "spread": 1.2}}, "in_r²SCAN": {"at_the_start": {"neighbours": {"Ru": {"count": 9, "shortest_Å": 2.62, "mean_Å": 2.89}, "Ta": {"count": 5, "shortest_Å": 2.88, "mean_Å": 3.2}}, "charge_e": 1.17, "volume_Å³": 14.8, "moment_μB": 0.0, "atoms_near": "Ru -2.44 0.09 0.93; Ru -1.82 -0.91 -1.66; Ru 1.27 0.38 -2.34; Ru -1.22 2.42 0.08; Ta 1.70 -0.20 2.32; Ru 1.13 -2.47 1.02; Ru 0.98 -2.20 -1.73; Ru -0.76 1.28 2.63; Ru 2.88 1.34 0.03; Ta -1.25 1.53 -2.49; Ta 2.99 -1.13 -0.43; Ru -1.16 -1.62 2.60; Ta 1.09 2.62 1.70; Ta 1.25 2.86 -1.36"}, "at_the_top": {"neighbours": {"Ru": {"count": 7, "shortest_Å": 2.48, "mean_Å": 2.78}, "Ta": {"count": 6, "shortest_Å": 3.31, "mean_Å": 3.5}}, "charge_e": 1.15, "volume_Å³": 16.0, "moment_μB": 0.0, "atoms_near": "Ru 2.05 -1.07 0.89; Ru -1.20 0.86 -2.02; Ru -0.46 -0.15 2.48; Ru -1.79 1.62 0.82; Ru 1.76 -0.61 -1.96; Ru 1.54 2.04 -1.79; Ta 1.27 -2.96 -0.75; Ta -0.24 -1.78 -2.79; Ta 2.26 1.36 2.02; Ta -3.36 0.20 -0.66; Ru -0.22 3.58 -0.17"}, "moving_most_across_the_top": "the guest", "at_the_end": {"neighbours": {"Ru": {"count": 10, "shortest_Å": 2.54, "mean_Å": 2.94}, "Ta": {"count": 5, "shortest_Å": 2.97, "mean_Å": 3.17}}, "charge_e": 1.21, "volume_Å³": 14.5, "moment_μB": 0.0}, "jump_Å": 3.15, "neighbours_left_behind": 9, "other_atoms_that_moved_over_1_Å": [], "band": [[0.0, 0.0], [0.2, 0.12], [0.4, 0.31], [0.7, 0.48], [1.2, 0.93], [1.8, 1.29], [2.2, 1.01], [2.7, 0.12], [3.0, -0.34], [3.1, -0.45]], "moved_with_spin": false, "rise_in_the_cell's_pressure_from_start_to_top_GPa": -0.42, "estimated_change_at_a_relaxed_volume_eV": {"barrier": -0.01}}}], "run_times": ["r²SCAN relaxations and elastic bands in our DFT code, for a hop into a vacancy, 4 runs (99 atoms): 35 to 49 s each on one H200.", "searches for lower electronic states, and single points in r²SCAN, PBEsol and RPBE, in our DFT code, 7 runs (99 to 100 atoms): 46 to 170 s each on one H200.", "a search for paths on the learned potential PET-MAD-S 1.6, 2 runs (99 atoms): 566 to 737 s each on 4 vCPUs (AMD EPYC).", "r²SCAN relaxations and elastic bands in our DFT code, for a hop into a vacancy, 2 runs (99 atoms): 1,411 to 1,583 s each on 16 vCPUs (AMD EPYC, Intel Xeon).", "searches for lower electronic states, and single points in r²SCAN, PBEsol and RPBE, in our DFT code, 4 runs (99 to 100 atoms): 2,327 to 9,320 s each on 16 vCPUs (AMD EPYC, Intel Xeon).", "r²SCAN relaxations in our DFT code, of a guest on the host's site, 2 runs (100 atoms): 336 to 529 s each on 8 vCPUs (AMD EPYC, Intel Xeon).", "r²SCAN relaxation of an element's crystal in our DFT code, 2 runs (1 to 2 atoms): 11 to 12 s each on 8 vCPUs (AMD EPYC).", "PBEsol relaxation of an element's crystal in our DFT code, 2 runs (1 to 2 atoms): 8 to 9 s each on 8 vCPUs (AMD EPYC).", "RPBE relaxation of an element's crystal in our DFT code, 2 runs (1 to 2 atoms): 8 to 9 s each on 8 vCPUs (AMD EPYC)."]}